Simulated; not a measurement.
{"material": "amorphous GeZnO₃ on 4H-SiC", "family": "amorphous insulators on GaN and silicon carbide", "design": {"channel": "4H-SiC", "host": "Ge", "guest": "Zn", "share": 0.5, "nitrogen": 0}, "what": "one periodic stack of amorphous GeZnO₃ and 4H-SiC(0001), with two interfaces", "formula": "Zn23C120Ge23H24O81Si120", "method": "Quenched from the melt with the learned potential PET-MAD, and partly relaxed in r²SCAN with the channel's inner planes held. The barriers use this stack's line-up, HSE06 edges for the channel, and dielectric-dependent PBE0 edges for the vibrating glass. The channel is two mirrored halves, whose backs are capped with hydrogen and face each other across a gap.", "check_against_measurements": {"summary": "Barriers for holes were compared with 18 photoemission values from three groups, mostly of simple oxides on GaN. A change of insulator within one group's values was 0.63 eV off, against 1.03 eV for predicting no change, but among the metal oxides alone it was hardly better than predicting no change. Barriers for electrons failed the same check (1.6 eV off, no better than no change), and oxynitrides, the interface's own dipole and the other properties are unchecked.", "properties": {"barrier for holes": {"bar": "missed, with an error in a change of 0.63 eV, where 0.5 was allowed and predicting no change gives 1.03", "least_change_taken_as_resolved": "0.65 eV"}}, "failed": {"barrier for electrons": "an error in a change of 1.63 eV, against a bar of 0.50 and 1.60 for predicting no change"}}, "known_limit": "Against 12 measured cases on GaN and SiC, ten of this method's conduction edges were within about 0.8 eV, as often high as low. MgO's was about 3 eV too low, and that of an oxide of Al and Ti 1.5 eV too high. So a change in the barrier for electrons between insulators was no better than predicting none.", "caveats": ["By our own rule, a cell is partly crystallised if its cations' strongest Bragg peak is over half a perfect crystal's. Glassy ones have 0.15 to 0.4 of it, and some lie between.", "The hybrid's gaps of these glasses can miss those of real films by about 2 eV either way. Silica's is 9.9 eV against a measured 8.9 (Afanas'ev and Stesmans, 2000), and MgO's barriers on GaN are 2.3 eV for holes and 0.1 for electrons, against a measured 1.2 and 2.8 (Supardan and colleagues, 2019)."], "quench_ps": 13.8, "partly_crystallised": false, "strongest_bragg_peak_of_the_cations": 0.271, "barriers_ev": {"electrons": -0.489, "holes": 2.168}, "r2scan_gap_at_one_k_point_ev": 2.41, "largest_force_left_ev_angstrom": 0.099, "structure_from_learned_potential": {"lattice_angstrom": [[9.228, 5.328, 0.0], [-9.228, 5.328, 0.0], [0.0, 0.0, 47.708]], "sites_fractional": [["Si", 0.0001, 0.5023, 0.5736], ["Si", 0.1625, 0.8302, 0.5751], ["Si", 0.005, 0.0029, 0.5743], ["Si", 0.1708, 0.3368, 0.5752], ["Si", 0.3317, 0.6635, 0.5745], ["Si", 0.3372, 0.1673, 0.5753], ["Si", 0.5015, 0.5047, 0.574], ["Si", 0.6651, 0.8345, 0.5735], ["Si", 0.4942, 0.002, 0.5764], ["Si", 0.6685, 0.3364, 0.5742], ["Si", 0.8285, 0.6709, 0.5753], ["Si", 0.8328, 0.1692, 0.5725], ["C", 0.1668, 0.6665, 0.5613], ["C", 0.3297, 0.9985, 0.5615], ["C", 0.1704, 0.1701, 0.5618], ["C", 0.3342, 0.5005, 0.5608], ["C", 0.4976, 0.8354, 0.5624], ["C", 0.5023, 0.3366, 0.562], ["C", 0.6651, 0.6691, 0.5603], ["C", 0.8348, 0.0023, 0.5615], ["C", 0.6641, 0.1671, 0.5614], ["C", 0.8336, 0.5043, 0.5615], ["C", 0.9982, 0.8335, 0.5615], ["C", 0.0019, 0.3354, 0.5612], ["Si", 0.1667, 0.6667, 0.5217], ["Si", 0.3325, 0.9995, 0.5221], ["Si", 0.1676, 0.1673, 0.522], ["Si", 0.3334, 0.4999, 0.5215], ["Si", 0.4991, 0.8338, 0.5222], ["Si", 0.5003, 0.3338, 0.522], ["Si", 0.6664, 0.6669, 0.5213], ["Si", 0.8337, 0.0003, 0.5216], ["Si", 0.6655, 0.1664, 0.5217], ["Si", 0.8333, 0.5011, 0.5218], ["Si", 0.9997, 0.8332, 0.5219], ["Si", 0.0008, 0.3338, 0.5215], ["C", 0.1667, 0.5, 0.5086], ["C", 0.3333, 0.8333, 0.5086], ["C", 0.1667, 1.0, 0.5086], ["C", 0.3333, 0.3333, 0.5086], ["C", 0.5, 0.6667, 0.5086], ["C", 0.5, 0.1667, 0.5086], ["C", 0.6667, 0.5, 0.5086], ["C", 0.8333, 0.8333, 0.5086], ["C", 0.6667, 1.0, 0.5086], ["C", 0.8333, 0.3333, 0.5086], ["C", 0.0, 0.6667, 0.5086], ["C", 0.0, 0.1667, 0.5086], ["Si", 0.1667, 0.5, 0.4689], ["Si", 0.3333, 0.8333, 0.4689], ["Si", 0.1667, 1.0, 0.4689], ["Si", 0.3333, 0.3333, 0.4689], ["Si", 0.5, 0.6667, 0.4689], ["Si", 0.5, 0.1667, 0.4689], ["Si", 0.6667, 0.5, 0.4689], ["Si", 0.8333, 0.8333, 0.4689], ["Si", 0.6667, 1.0, 0.4689], ["Si", 0.8333, 0.3333, 0.4689], ["Si", 0.0, 0.6667, 0.4689], ["Si", 0.0, 0.1667, 0.4689], ["C", 0.1667, 0.6667, 0.4556], ["C", 0.3333, 0.0, 0.4556], ["C", 0.1667, 0.1667, 0.4556], ["C", 0.3333, 0.5, 0.4556], ["C", 0.5, 0.8333, 0.4556], ["C", 0.5, 0.3333, 0.4556], ["C", 0.6667, 0.6667, 0.4556], ["C", 0.8333, 0.0, 0.4556], ["C", 0.6667, 0.1667, 0.4556], ["C", 0.8333, 0.5, 0.4556], ["C", 0.0, 0.8333, 0.4556], ["C", 0.0, 0.3333, 0.4556], ["Si", 0.1667, 0.6667, 0.4161], ["Si", 0.3333, 0.0, 0.4161], ["Si", 0.1667, 0.1667, 0.4161], ["Si", 0.3333, 0.5, 0.4161], ["Si", 0.5, 0.8333, 0.4161], ["Si", 0.5, 0.3333, 0.4161], ["Si", 0.6667, 0.6667, 0.4161], ["Si", 0.8333, 0.0, 0.4161], ["Si", 0.6667, 0.1667, 0.4161], ["Si", 0.8333, 0.5, 0.4161], ["Si", 0.0, 0.8333, 0.4161], ["Si", 0.0, 0.3333, 0.4161], ["C", 1.0, 0.5, 0.403], ["C", 0.1667, 0.8333, 0.403], ["C", 0.0, 0.0, 0.403], ["C", 0.1667, 0.3333, 0.403], ["C", 0.3333, 0.6667, 0.403], ["C", 0.3333, 0.1667, 0.403], ["C", 0.5, 0.5, 0.403], ["C", 0.6667, 0.8333, 0.403], ["C", 0.5, 1.0, 0.403], ["C", 0.6667, 0.3333, 0.403], ["C", 0.8333, 0.6667, 0.403], ["C", 0.8333, 0.1667, 0.403], ["Si", 1.0, 0.5, 0.3633], ["Si", 0.1667, 0.8333, 0.3633], ["Si", 0.0, 0.0, 0.3633], ["Si", 0.1667, 0.3333, 0.3633], ["Si", 0.3333, 0.6667, 0.3633], ["Si", 0.3333, 0.1667, 0.3633], ["Si", 0.5, 0.5, 0.3633], ["Si", 0.6667, 0.8333, 0.3633], ["Si", 0.5, 1.0, 0.3633], ["Si", 0.6667, 0.3333, 0.3633], ["Si", 0.8333, 0.6667, 0.3633], ["Si", 0.8333, 0.1667, 0.3633], ["C", 0.1667, 0.6667, 0.3501], ["C", 0.3333, 0.0, 0.3501], ["C", 0.1667, 0.1667, 0.3501], ["C", 0.3333, 0.5, 0.3501], ["C", 0.5, 0.8333, 0.3501], ["C", 0.5, 0.3333, 0.3501], ["C", 0.6667, 0.6667, 0.3501], ["C", 0.8333, 0.0, 0.3501], ["C", 0.6667, 0.1667, 0.3501], ["C", 0.8333, 0.5, 0.3501], ["C", 0.0, 0.8333, 0.3501], ["C", 0.0, 0.3333, 0.3501], ["H", 0.1667, 0.6667, 0.3277], ["H", 0.3333, 0.0, 0.3277], ["H", 0.1667, 0.1667, 0.3277], ["H", 0.3333, 0.5, 0.3277], ["H", 0.5, 0.8333, 0.3277], ["H", 0.5, 0.3333, 0.3277], ["H", 0.6667, 0.6667, 0.3277], ["H", 0.8333, 0.0, 0.3277], ["H", 0.6667, 0.1667, 0.3277], ["H", 0.8333, 0.5, 0.3277], ["H", 0.0, 0.8333, 0.3277], ["H", 0.0, 0.3333, 0.3277], ["Si", 0.0005, 0.5014, 0.0002], ["Si", 0.1701, 0.8342, 0.9991], ["Si", 0.005, 0.0066, 0.0001], ["Si", 0.1678, 0.3345, 0.9994], ["Si", 0.3364, 0.6696, 0.9998], ["Si", 0.3296, 0.1681, 0.9986], ["Si", 0.5011, 0.5013, 0.9987], ["Si", 0.6708, 0.8353, 0.0002], ["Si", 0.5005, 0.0014, 0.0019], ["Si", 0.6681, 0.3362, 0.0013], ["Si", 0.833, 0.666, 0.9995], ["Si", 0.8333, 0.1666, 0.9999], ["C", 0.1681, 0.6676, 0.0129], ["C", 0.3329, 0.0024, 0.0129], ["C", 0.1687, 0.1703, 0.0139], ["C", 0.334, 0.502, 0.0124], ["C", 0.5027, 0.835, 0.0136], ["C", 0.4989, 0.3329, 0.0123], ["C", 0.6684, 0.6675, 0.013], ["C", 0.8359, 0.0019, 0.0134], ["C", 0.6674, 0.1685, 0.0134], ["C", 0.8345, 0.502, 0.0139], ["C", 0.0018, 0.8346, 0.0114], ["C", 0.0006, 0.3345, 0.0125], ["Si", 0.167, 0.6668, 0.0526], ["Si", 0.3328, 0.0006, 0.0526], ["Si", 0.1672, 0.1675, 0.0529], ["Si", 0.3334, 0.5004, 0.0523], ["Si", 0.5004, 0.8332, 0.053], ["Si", 0.4993, 0.333, 0.0523], ["Si", 0.667, 0.6666, 0.0525], ["Si", 0.8339, 0.0003, 0.0528], ["Si", 0.6668, 0.167, 0.053], ["Si", 0.8335, 0.5006, 0.0531], ["Si", 0.0003, 0.8334, 0.0521], ["Si", 0.0004, 0.3335, 0.0524], ["C", 0.1667, 0.5, 0.0659], ["C", 0.3333, 0.8333, 0.0659], ["C", 0.1667, 1.0, 0.0659], ["C", 0.3333, 0.3333, 0.0659], ["C", 0.5, 0.6667, 0.0659], ["C", 0.5, 0.1667, 0.0659], ["C", 0.6667, 0.5, 0.0659], ["C", 0.8333, 0.8333, 0.0659], ["C", 0.6667, 1.0, 0.0659], ["C", 0.8333, 0.3333, 0.0659], ["C", 0.0, 0.6667, 0.0659], ["C", 0.0, 0.1667, 0.0659], ["Si", 0.1667, 0.5, 0.1056], ["Si", 0.3333, 0.8333, 0.1056], ["Si", 0.1667, 1.0, 0.1056], ["Si", 0.3333, 0.3333, 0.1056], ["Si", 0.5, 0.6667, 0.1056], ["Si", 0.5, 0.1667, 0.1056], ["Si", 0.6667, 0.5, 0.1056], ["Si", 0.8333, 0.8333, 0.1056], ["Si", 0.6667, 1.0, 0.1056], ["Si", 0.8333, 0.3333, 0.1056], ["Si", 0.0, 0.6667, 0.1056], ["Si", 0.0, 0.1667, 0.1056], ["C", 0.1667, 0.6667, 0.1188], ["C", 0.3333, 0.0, 0.1188], ["C", 0.1667, 0.1667, 0.1188], ["C", 0.3333, 0.5, 0.1188], ["C", 0.5, 0.8333, 0.1188], ["C", 0.5, 0.3333, 0.1188], ["C", 0.6667, 0.6667, 0.1188], ["C", 0.8333, 0.0, 0.1188], ["C", 0.6667, 0.1667, 0.1188], ["C", 0.8333, 0.5, 0.1188], ["C", 0.0, 0.8333, 0.1188], ["C", 0.0, 0.3333, 0.1188], ["Si", 0.1667, 0.6667, 0.1583], ["Si", 0.3333, 0.0, 0.1583], ["Si", 0.1667, 0.1667, 0.1583], ["Si", 0.3333, 0.5, 0.1583], ["Si", 0.5, 0.8333, 0.1583], ["Si", 0.5, 0.3333, 0.1583], ["Si", 0.6667, 0.6667, 0.1583], ["Si", 0.8333, 0.0, 0.1583], ["Si", 0.6667, 0.1667, 0.1583], ["Si", 0.8333, 0.5, 0.1583], ["Si", 0.0, 0.8333, 0.1583], ["Si", 0.0, 0.3333, 0.1583], ["C", 1.0, 0.5, 0.1714], ["C", 0.1667, 0.8333, 0.1714], ["C", 0.0, 0.0, 0.1714], ["C", 0.1667, 0.3333, 0.1714], ["C", 0.3333, 0.6667, 0.1714], ["C", 0.3333, 0.1667, 0.1714], ["C", 0.5, 0.5, 0.1714], ["C", 0.6667, 0.8333, 0.1714], ["C", 0.5, 1.0, 0.1714], ["C", 0.6667, 0.3333, 0.1714], ["C", 0.8333, 0.6667, 0.1714], ["C", 0.8333, 0.1667, 0.1714], ["Si", 1.0, 0.5, 0.2111], ["Si", 0.1667, 0.8333, 0.2111], ["Si", 0.0, 0.0, 0.2111], ["Si", 0.1667, 0.3333, 0.2111], ["Si", 0.3333, 0.6667, 0.2111], ["Si", 0.3333, 0.1667, 0.2111], ["Si", 0.5, 0.5, 0.2111], ["Si", 0.6667, 0.8333, 0.2111], ["Si", 0.5, 1.0, 0.2111], ["Si", 0.6667, 0.3333, 0.2111], ["Si", 0.8333, 0.6667, 0.2111], ["Si", 0.8333, 0.1667, 0.2111], ["C", 0.1667, 0.6667, 0.2243], ["C", 0.3333, 0.0, 0.2243], ["C", 0.1667, 0.1667, 0.2243], ["C", 0.3333, 0.5, 0.2243], ["C", 0.5, 0.8333, 0.2243], ["C", 0.5, 0.3333, 0.2243], ["C", 0.6667, 0.6667, 0.2243], ["C", 0.8333, 0.0, 0.2243], ["C", 0.6667, 0.1667, 0.2243], ["C", 0.8333, 0.5, 0.2243], ["C", 0.0, 0.8333, 0.2243], ["C", 0.0, 0.3333, 0.2243], ["H", 0.1667, 0.6667, 0.2468], ["H", 0.3333, 0.0, 0.2468], ["H", 0.1667, 0.1667, 0.2468], ["H", 0.3333, 0.5, 0.2468], ["H", 0.5, 0.8333, 0.2468], ["H", 0.5, 0.3333, 0.2468], ["H", 0.6667, 0.6667, 0.2468], ["H", 0.8333, 0.0, 0.2468], ["H", 0.6667, 0.1667, 0.2468], ["H", 0.8333, 0.5, 0.2468], ["H", 0.0, 0.8333, 0.2468], ["H", 0.0, 0.3333, 0.2468], ["O", 0.2681, 0.5405, 0.8996], ["O", 0.8132, 0.4324, 0.7619], ["O", 0.3299, 0.3621, 0.6536], ["O", 0.3165, 0.6406, 0.6086], ["Ge", 0.9449, 0.2341, 0.7237], ["O", 0.395, 0.4138, 0.8645], ["O", 0.8073, 0.3027, 0.8126], ["O", 0.6131, 0.3897, 0.8078], ["Ge", 0.5436, 0.5311, 0.7633], ["O", 0.4855, 0.0107, 0.6103], ["O", 0.5523, 0.8648, 0.8669], ["O", 0.975, 0.7059, 0.6659], ["O", 0.0177, 0.0295, 0.9661], ["O", 0.8786, 0.0536, 0.7159], ["Ge", 0.3437, 0.8408, 0.9492], ["Zn", 0.846, 0.0121, 0.6258], ["Zn", 0.6005, 0.9921, 0.778], ["Zn", 0.9566, 0.4023, 0.7839], ["Ge", 0.6597, 0.6816, 0.6309], ["Ge", 0.1864, 0.2013, 0.9444], ["Zn", 0.0469, 0.3145, 0.6648], ["O", 0.7728, 0.0208, 0.799], ["Ge", 0.8251, 0.9605, 0.6824], ["O", 0.67, 0.9804, 0.6756], ["Zn", 0.7878, 0.8437, 0.744], ["O", 0.7994, 0.7979, 0.7025], ["O", 0.3471, 0.691, 0.9653], ["O", 0.8239, 0.4807, 0.914], ["Zn", 0.1891, 0.6887, 0.6349], ["O", 0.3321, 0.6935, 0.7649], ["Zn", 0.4775, 0.8157, 0.669], ["O", 0.523, 0.9926, 0.818], ["O", 0.5723, 0.6449, 0.9044], ["Ge", 0.3756, 0.0302, 0.6388], ["O", 0.6343, 0.185, 0.9094], ["Zn", 0.8241, 0.7208, 0.8087], ["O", 0.5034, 0.5023, 0.9654], ["O", 0.1659, 0.3281, 0.965], ["O", 0.1903, 0.5215, 0.6558], ["Ge", 0.332, 0.5096, 0.6342], ["O", 0.4964, 0.664, 0.6494], ["O", 0.0584, 0.1747, 0.8118], ["Ge", 0.6265, 0.3109, 0.7746], ["O", 0.6885, 0.6692, 0.8394], ["O", 0.3095, 0.1647, 0.9642], ["Ge", 0.0956, 0.4214, 0.8873], ["O", 0.6821, 0.8391, 0.966], ["O", 0.1864, 0.3462, 0.6098], ["O", 0.5695, 0.1393, 0.765], ["O", 0.9618, 0.9691, 0.7637], ["O", 0.2131, 0.0224, 0.6513], ["O", 0.9097, 0.5931, 0.8207], ["Zn", 0.5048, 0.353, 0.6574], ["Zn", 0.1785, 0.5652, 0.6993], ["O", 0.4075, 0.4857, 0.7909], ["Ge", 0.8379, 0.4993, 0.9495], ["O", 0.7539, 0.5179, 0.7074], ["O", 0.9435, 0.3062, 0.9099], ["O", 0.8277, 0.6471, 0.9644], ["Ge", 0.7869, 0.3239, 0.8907], ["Ge", 0.7644, 0.4232, 0.8298], ["O", 0.0848, 0.2649, 0.8708], ["O", 0.4201, 0.6804, 0.8231], ["O", 0.7963, 0.1788, 0.8684], ["O", 0.4953, 0.9986, 0.9669], ["Ge", 0.9418, 0.0922, 0.7827], ["Zn", 0.8486, 0.0049, 0.9462], ["O", 0.1891, 0.8349, 0.9646], ["O", 0.7026, 0.3753, 0.8639], ["Ge", 0.4394, 0.8391, 0.8386], ["O", 0.0423, 0.5672, 0.7249], ["Zn", 0.5949, 0.6686, 0.9437], ["O", 0.8181, 0.1551, 0.966], ["Ge", 0.4524, 0.7281, 0.7362], ["Ge", 0.0314, 0.0438, 0.8372], ["O", 0.3318, 0.3239, 0.9172], ["Ge", 0.3145, 0.5868, 0.7939], ["Zn", 0.505, 0.5095, 0.8316], ["O", 0.1974, 0.0805, 0.8533], ["O", 0.6729, 0.8364, 0.6079], ["Zn", 0.5755, 0.983, 0.8994], ["O", 0.135, 0.5066, 0.8043], ["O", 0.3825, 0.8703, 0.915], ["O", 0.0069, 0.4927, 0.869], ["O", 0.6856, 0.3434, 0.9663], ["O", 0.0981, 0.3494, 0.7049], ["O", 0.8338, 0.179, 0.6078], ["O", 0.7674, 0.9903, 0.9099], ["Ge", 0.813, 0.6589, 0.6818], ["O", 0.6142, 0.8774, 0.7467], ["O", 0.1474, 0.8103, 0.6089], ["Zn", 0.1827, 0.9088, 0.8375], ["O", 0.2551, 0.7886, 0.844], ["O", 0.5289, 0.3682, 0.7538], ["O", 0.5064, 0.5252, 0.6087], ["O", 0.6658, 0.5544, 0.6575], ["O", 0.3714, 0.7281, 0.7049], ["O", 0.5177, 0.1784, 0.6598], ["Zn", 0.0847, 0.599, 0.8352], ["Zn", 0.6623, 0.164, 0.9473], ["O", 0.3392, 0.8616, 0.6544], ["O", 0.7136, 0.6753, 0.7725], ["Zn", 0.1952, 0.1767, 0.6333], ["O", 0.0132, 0.0096, 0.6086], ["O", 0.804, 0.2761, 0.7146], ["O", 0.4783, 0.5778, 0.734], ["O", 0.6851, 0.3395, 0.6091], ["O", 0.9891, 0.5044, 0.9657], ["O", 0.8921, 0.9882, 0.8627], ["Zn", 0.7327, 0.1134, 0.8309], ["Ge", 0.8593, 0.4625, 0.7253], ["O", 0.9618, 0.1065, 0.6604], ["Zn", 0.2433, 0.2147, 0.8823], ["Zn", 0.6794, 0.1691, 0.678], ["Ge", 0.4056, 0.4912, 0.8974], ["O", 0.809, 0.6783, 0.6092], ["O", 0.3525, 0.1697, 0.6092], ["Zn", 0.6851, 0.7858, 0.8688], ["Zn", 0.0297, 0.8544, 0.6375], ["Ge", 0.9134, 0.1266, 0.8893], ["O", 0.8557, 0.3213, 0.6582], ["Ge", 0.8366, 0.3386, 0.6232], ["O", 0.0655, 0.1169, 0.9154], ["O", 0.9906, 0.4911, 0.6086], ["O", 0.8059, 0.8361, 0.6515], ["O", 0.9683, 0.2482, 0.7611], ["O", 0.0091, 0.8874, 0.8201]]}, "structure_after_r2scan": {"lattice_angstrom": [[9.228, 5.328, 0.0], [-9.228, 5.328, 0.0], [0.0, 0.0, 47.708]], "sites_fractional": [["Si", 0.9996, 0.5002, 0.5736], ["Si", 0.1623, 0.8283, 0.575], ["Si", 0.0047, 0.0012, 0.5743], ["Si", 0.1701, 0.3347, 0.5749], ["Si", 0.3313, 0.6612, 0.5747], ["Si", 0.3371, 0.1664, 0.5752], ["Si", 0.501, 0.5023, 0.5736], ["Si", 0.6646, 0.8321, 0.5737], ["Si", 0.4932, 0.9991, 0.5762], ["Si", 0.6678, 0.3341, 0.5742], ["Si", 0.8284, 0.6686, 0.5751], ["Si", 0.8322, 0.1668, 0.5726], ["C", 0.1667, 0.6647, 0.5614], ["C", 0.3293, 0.997, 0.5615], ["C", 0.1697, 0.1683, 0.5617], ["C", 0.3339, 0.4988, 0.5607], ["C", 0.4973, 0.8332, 0.5625], ["C", 0.5022, 0.335, 0.5618], ["C", 0.665, 0.6672, 0.5603], ["C", 0.8342, 0.0002, 0.5617], ["C", 0.6635, 0.1649, 0.5615], ["C", 0.8333, 0.5024, 0.5616], ["C", 0.9981, 0.8319, 0.5616], ["C", 0.0012, 0.3335, 0.5613], ["Si", 0.1667, 0.6663, 0.5218], ["Si", 0.3323, 0.9991, 0.5221], ["Si", 0.1675, 0.167, 0.522], ["Si", 0.3334, 0.4996, 0.5215], ["Si", 0.499, 0.8333, 0.5222], ["Si", 0.5005, 0.3336, 0.5219], ["Si", 0.6663, 0.6666, 0.5213], ["Si", 0.8335, 0.9999, 0.5217], ["Si", 0.6653, 0.1659, 0.5218], ["Si", 0.8333, 0.5008, 0.5218], ["Si", 0.9997, 0.833, 0.522], ["Si", 0.0007, 0.3335, 0.5216], ["C", 0.1667, 0.5, 0.5086], ["C", 0.3333, 0.8333, 0.5086], ["C", 0.1667, 1.0, 0.5086], ["C", 0.3333, 0.3333, 0.5086], ["C", 0.5, 0.6667, 0.5086], ["C", 0.5, 0.1667, 0.5086], ["C", 0.6667, 0.5, 0.5086], ["C", 0.8333, 0.8333, 0.5086], ["C", 0.6667, 1.0, 0.5086], ["C", 0.8333, 0.3333, 0.5086], ["C", 0.0, 0.6667, 0.5086], ["C", 0.0, 0.1667, 0.5086], ["Si", 0.1667, 0.5, 0.4689], ["Si", 0.3333, 0.8333, 0.4689], ["Si", 0.1667, 1.0, 0.4689], ["Si", 0.3333, 0.3333, 0.4689], ["Si", 0.5, 0.6667, 0.4689], ["Si", 0.5, 0.1667, 0.4689], ["Si", 0.6667, 0.5, 0.4689], ["Si", 0.8333, 0.8333, 0.4689], ["Si", 0.6667, 1.0, 0.4689], ["Si", 0.8333, 0.3333, 0.4689], ["Si", 0.0, 0.6667, 0.4689], ["Si", 0.0, 0.1667, 0.4689], ["C", 0.1667, 0.6667, 0.4556], ["C", 0.3333, 0.0, 0.4556], ["C", 0.1667, 0.1667, 0.4556], ["C", 0.3333, 0.5, 0.4556], ["C", 0.5, 0.8333, 0.4556], ["C", 0.5, 0.3333, 0.4556], ["C", 0.6667, 0.6667, 0.4556], ["C", 0.8333, 0.0, 0.4556], ["C", 0.6667, 0.1667, 0.4556], ["C", 0.8333, 0.5, 0.4556], ["C", 0.0, 0.8333, 0.4556], ["C", 0.0, 0.3333, 0.4556], ["Si", 0.1667, 0.6667, 0.4161], ["Si", 0.3333, 0.0, 0.4161], ["Si", 0.1667, 0.1667, 0.4161], ["Si", 0.3333, 0.5, 0.4161], ["Si", 0.5, 0.8333, 0.4161], ["Si", 0.5, 0.3333, 0.4161], ["Si", 0.6667, 0.6667, 0.4161], ["Si", 0.8333, 0.0, 0.4161], ["Si", 0.6667, 0.1667, 0.4161], ["Si", 0.8333, 0.5, 0.4161], ["Si", 0.0, 0.8333, 0.4161], ["Si", 0.0, 0.3333, 0.4161], ["C", 1.0, 0.5, 0.403], ["C", 0.1667, 0.8333, 0.403], ["C", 0.0, 0.0, 0.403], ["C", 0.1667, 0.3333, 0.403], ["C", 0.3333, 0.6667, 0.403], ["C", 0.3333, 0.1667, 0.403], ["C", 0.5, 0.5, 0.403], ["C", 0.6667, 0.8333, 0.403], ["C", 0.5, 1.0, 0.403], ["C", 0.6667, 0.3333, 0.403], ["C", 0.8333, 0.6667, 0.403], ["C", 0.8333, 0.1667, 0.403], ["Si", 1.0, 0.5, 0.3633], ["Si", 0.1667, 0.8333, 0.3633], ["Si", 0.0, 0.0, 0.3633], ["Si", 0.1667, 0.3333, 0.3633], ["Si", 0.3333, 0.6667, 0.3633], ["Si", 0.3333, 0.1667, 0.3633], ["Si", 0.5, 0.5, 0.3633], ["Si", 0.6667, 0.8333, 0.3633], ["Si", 0.5, 1.0, 0.3633], ["Si", 0.6667, 0.3333, 0.3633], ["Si", 0.8333, 0.6667, 0.3633], ["Si", 0.8333, 0.1667, 0.3633], ["C", 0.1667, 0.6667, 0.3501], ["C", 0.3333, 0.0, 0.3501], ["C", 0.1667, 0.1667, 0.3501], ["C", 0.3333, 0.5, 0.3501], ["C", 0.5, 0.8333, 0.3501], ["C", 0.5, 0.3333, 0.3501], ["C", 0.6667, 0.6667, 0.3501], ["C", 0.8333, 0.0, 0.3501], ["C", 0.6667, 0.1667, 0.3501], ["C", 0.8333, 0.5, 0.3501], ["C", 0.0, 0.8333, 0.3501], ["C", 0.0, 0.3333, 0.3501], ["H", 0.1667, 0.6667, 0.3277], ["H", 0.3333, 0.0, 0.3277], ["H", 0.1667, 0.1667, 0.3277], ["H", 0.3333, 0.5, 0.3277], ["H", 0.5, 0.8333, 0.3277], ["H", 0.5, 0.3333, 0.3277], ["H", 0.6667, 0.6667, 0.3277], ["H", 0.8333, 0.0, 0.3277], ["H", 0.6667, 0.1667, 0.3277], ["H", 0.8333, 0.5, 0.3277], ["H", 0.0, 0.8333, 0.3277], ["H", 0.0, 0.3333, 0.3277], ["Si", 0.9999, 0.5005, 0.0002], ["Si", 0.169, 0.8325, 0.9991], ["Si", 0.0039, 0.0048, 0.0001], ["Si", 0.1664, 0.3325, 0.9993], ["Si", 0.3347, 0.6675, 0.9999], ["Si", 0.3287, 0.1652, 0.9991], ["Si", 0.4984, 0.4983, 0.9989], ["Si", 0.669, 0.8329, 0.0003], ["Si", 0.4988, 0.999, 0.002], ["Si", 0.6663, 0.334, 0.0014], ["Si", 0.8306, 0.6637, 0.9995], ["Si", 0.8317, 0.165, 1.0], ["C", 0.1668, 0.6661, 0.013], ["C", 0.3318, 0.0002, 0.0131], ["C", 0.1675, 0.1685, 0.0139], ["C", 0.3323, 0.4999, 0.0123], ["C", 0.5017, 0.8332, 0.0135], ["C", 0.4978, 0.331, 0.0125], ["C", 0.6665, 0.6652, 0.013], ["C", 0.8347, 0.0003, 0.0133], ["C", 0.6659, 0.1668, 0.0134], ["C", 0.8333, 0.5005, 0.0137], ["C", 0.0001, 0.8326, 0.0111], ["C", 0.9996, 0.3332, 0.0123], ["Si", 0.1667, 0.6664, 0.0526], ["Si", 0.3326, 0.0002, 0.0527], ["Si", 0.167, 0.1672, 0.0529], ["Si", 0.3329, 0.4999, 0.0522], ["Si", 0.5003, 0.8328, 0.0529], ["Si", 0.499, 0.3326, 0.0524], ["Si", 0.6666, 0.6662, 0.0525], ["Si", 0.8337, 0.0001, 0.0527], ["Si", 0.6664, 0.1666, 0.053], ["Si", 0.8332, 0.5004, 0.053], ["Si", 1.0, 0.833, 0.0521], ["Si", 0.0002, 0.3333, 0.0524], ["C", 0.1667, 0.5, 0.0659], ["C", 0.3333, 0.8333, 0.0659], ["C", 0.1667, 1.0, 0.0659], ["C", 0.3333, 0.3333, 0.0659], ["C", 0.5, 0.6667, 0.0659], ["C", 0.5, 0.1667, 0.0659], ["C", 0.6667, 0.5, 0.0659], ["C", 0.8333, 0.8333, 0.0659], ["C", 0.6667, 1.0, 0.0659], ["C", 0.8333, 0.3333, 0.0659], ["C", 0.0, 0.6667, 0.0659], ["C", 0.0, 0.1667, 0.0659], ["Si", 0.1667, 0.5, 0.1056], ["Si", 0.3333, 0.8333, 0.1056], ["Si", 0.1667, 1.0, 0.1056], ["Si", 0.3333, 0.3333, 0.1056], ["Si", 0.5, 0.6667, 0.1056], ["Si", 0.5, 0.1667, 0.1056], ["Si", 0.6667, 0.5, 0.1056], ["Si", 0.8333, 0.8333, 0.1056], ["Si", 0.6667, 1.0, 0.1056], ["Si", 0.8333, 0.3333, 0.1056], ["Si", 0.0, 0.6667, 0.1056], ["Si", 0.0, 0.1667, 0.1056], ["C", 0.1667, 0.6667, 0.1188], ["C", 0.3333, 0.0, 0.1188], ["C", 0.1667, 0.1667, 0.1188], ["C", 0.3333, 0.5, 0.1188], ["C", 0.5, 0.8333, 0.1188], ["C", 0.5, 0.3333, 0.1188], ["C", 0.6667, 0.6667, 0.1188], ["C", 0.8333, 0.0, 0.1188], ["C", 0.6667, 0.1667, 0.1188], ["C", 0.8333, 0.5, 0.1188], ["C", 0.0, 0.8333, 0.1188], ["C", 0.0, 0.3333, 0.1188], ["Si", 0.1667, 0.6667, 0.1583], ["Si", 0.3333, 0.0, 0.1583], ["Si", 0.1667, 0.1667, 0.1583], ["Si", 0.3333, 0.5, 0.1583], ["Si", 0.5, 0.8333, 0.1583], ["Si", 0.5, 0.3333, 0.1583], ["Si", 0.6667, 0.6667, 0.1583], ["Si", 0.8333, 0.0, 0.1583], ["Si", 0.6667, 0.1667, 0.1583], ["Si", 0.8333, 0.5, 0.1583], ["Si", 0.0, 0.8333, 0.1583], ["Si", 0.0, 0.3333, 0.1583], ["C", 1.0, 0.5, 0.1714], ["C", 0.1667, 0.8333, 0.1714], ["C", 0.0, 0.0, 0.1714], ["C", 0.1667, 0.3333, 0.1714], ["C", 0.3333, 0.6667, 0.1714], ["C", 0.3333, 0.1667, 0.1714], ["C", 0.5, 0.5, 0.1714], ["C", 0.6667, 0.8333, 0.1714], ["C", 0.5, 1.0, 0.1714], ["C", 0.6667, 0.3333, 0.1714], ["C", 0.8333, 0.6667, 0.1714], ["C", 0.8333, 0.1667, 0.1714], ["Si", 1.0, 0.5, 0.2111], ["Si", 0.1667, 0.8333, 0.2111], ["Si", 0.0, 0.0, 0.2111], ["Si", 0.1667, 0.3333, 0.2111], ["Si", 0.3333, 0.6667, 0.2111], ["Si", 0.3333, 0.1667, 0.2111], ["Si", 0.5, 0.5, 0.2111], ["Si", 0.6667, 0.8333, 0.2111], ["Si", 0.5, 1.0, 0.2111], ["Si", 0.6667, 0.3333, 0.2111], ["Si", 0.8333, 0.6667, 0.2111], ["Si", 0.8333, 0.1667, 0.2111], ["C", 0.1667, 0.6667, 0.2243], ["C", 0.3333, 0.0, 0.2243], ["C", 0.1667, 0.1667, 0.2243], ["C", 0.3333, 0.5, 0.2243], ["C", 0.5, 0.8333, 0.2243], ["C", 0.5, 0.3333, 0.2243], ["C", 0.6667, 0.6667, 0.2243], ["C", 0.8333, 0.0, 0.2243], ["C", 0.6667, 0.1667, 0.2243], ["C", 0.8333, 0.5, 0.2243], ["C", 0.0, 0.8333, 0.2243], ["C", 0.0, 0.3333, 0.2243], ["H", 0.1667, 0.6667, 0.2468], ["H", 0.3333, 0.0, 0.2468], ["H", 0.1667, 0.1667, 0.2468], ["H", 0.3333, 0.5, 0.2468], ["H", 0.5, 0.8333, 0.2468], ["H", 0.5, 0.3333, 0.2468], ["H", 0.6667, 0.6667, 0.2468], ["H", 0.8333, 0.0, 0.2468], ["H", 0.6667, 0.1667, 0.2468], ["H", 0.8333, 0.5, 0.2468], ["H", 0.0, 0.8333, 0.2468], ["H", 0.0, 0.3333, 0.2468], ["O", 0.2726, 0.531, 0.9008], ["O", 0.809, 0.4065, 0.7614], ["O", 0.3298, 0.3531, 0.6527], ["O", 0.3152, 0.635, 0.6089], ["Ge", 0.9468, 0.2149, 0.7233], ["O", 0.4011, 0.407, 0.8666], ["O", 0.8165, 0.2822, 0.8141], ["O", 0.6124, 0.3603, 0.8074], ["Ge", 0.5416, 0.5095, 0.764], ["O", 0.4817, 0.003, 0.6102], ["O", 0.5498, 0.8415, 0.8689], ["O", 0.974, 0.6939, 0.6656], ["O", 0.0167, 0.0275, 0.9659], ["O", 0.8848, 0.035, 0.7158], ["Ge", 0.3409, 0.8362, 0.9495], ["Zn", 0.8434, 0.0066, 0.6258], ["Zn", 0.6006, 0.9674, 0.7788], ["Zn", 0.9526, 0.3774, 0.7834], ["Ge", 0.6586, 0.6744, 0.6307], ["Ge", 0.185, 0.1938, 0.9452], ["Zn", 0.0449, 0.3048, 0.6647], ["O", 0.7752, 0.0, 0.7995], ["Ge", 0.8225, 0.9447, 0.6824], ["O", 0.6669, 0.9657, 0.677], ["Zn", 0.7891, 0.8188, 0.7436], ["O", 0.7933, 0.7774, 0.7023], ["O", 0.342, 0.6865, 0.9655], ["O", 0.8228, 0.4686, 0.9141], ["Zn", 0.1839, 0.6778, 0.6345], ["O", 0.3484, 0.6899, 0.7676], ["Zn", 0.474, 0.8023, 0.6699], ["O", 0.5271, 0.9646, 0.8189], ["O", 0.5827, 0.6337, 0.906], ["Ge", 0.3722, 0.0156, 0.6391], ["O", 0.6382, 0.1715, 0.9093], ["Zn", 0.8273, 0.7044, 0.8093], ["O", 0.4996, 0.496, 0.9655], ["O", 0.1648, 0.3237, 0.9648], ["O", 0.1891, 0.5112, 0.6562], ["Ge", 0.3307, 0.501, 0.6337], ["O", 0.4953, 0.6545, 0.6496], ["O", 0.0618, 0.1535, 0.8113], ["Ge", 0.6218, 0.2863, 0.7739], ["O", 0.6925, 0.665, 0.8398], ["O", 0.3083, 0.1578, 0.9647], ["Ge", 0.101, 0.4122, 0.8878], ["O", 0.6822, 0.8334, 0.9659], ["O", 0.1856, 0.3431, 0.6095], ["O", 0.5657, 0.1128, 0.7659], ["O", 0.9593, 0.9413, 0.7647], ["O", 0.2105, 0.0116, 0.6505], ["O", 0.9051, 0.5702, 0.8197], ["Zn", 0.5034, 0.3393, 0.6536], ["Zn", 0.1807, 0.5493, 0.6995], ["O", 0.4084, 0.4682, 0.7919], ["Ge", 0.836, 0.4939, 0.9495], ["O", 0.7565, 0.5009, 0.7071], ["O", 0.9472, 0.296, 0.91], ["O", 0.8193, 0.6414, 0.9637], ["Ge", 0.7908, 0.3115, 0.891], ["Ge", 0.7633, 0.3987, 0.8294], ["O", 0.0896, 0.2567, 0.871], ["O", 0.4058, 0.6471, 0.8263], ["O", 0.7996, 0.1635, 0.869], ["O", 0.4922, 0.9944, 0.967], ["Ge", 0.9423, 0.0691, 0.7826], ["Zn", 0.8442, 0.0015, 0.9472], ["O", 0.1872, 0.8333, 0.9645], ["O", 0.7059, 0.3593, 0.8638], ["Ge", 0.4386, 0.8147, 0.8404], ["O", 0.0433, 0.5466, 0.7258], ["Zn", 0.6268, 0.6598, 0.9452], ["O", 0.8148, 0.1519, 0.9659], ["Ge", 0.4559, 0.7128, 0.737], ["Ge", 0.0354, 0.0277, 0.8376], ["O", 0.3349, 0.3139, 0.9185], ["Ge", 0.3137, 0.5669, 0.7946], ["Zn", 0.5045, 0.5115, 0.8343], ["O", 0.2025, 0.0712, 0.854], ["O", 0.6723, 0.8312, 0.6082], ["Zn", 0.5786, 0.9684, 0.9005], ["O", 0.1322, 0.4898, 0.8031], ["O", 0.3829, 0.8666, 0.9153], ["O", 0.012, 0.483, 0.8695], ["O", 0.6837, 0.34, 0.9662], ["O", 0.0999, 0.3333, 0.7049], ["O", 0.8331, 0.1759, 0.6079], ["O", 0.7719, 0.9763, 0.9099], ["Ge", 0.8103, 0.6411, 0.6814], ["O", 0.6208, 0.8601, 0.7467], ["O", 0.1476, 0.8065, 0.609], ["Zn", 0.1919, 0.8993, 0.8402], ["O", 0.2551, 0.7707, 0.8439], ["O", 0.5238, 0.3456, 0.7538], ["O", 0.5057, 0.5209, 0.6085], ["O", 0.6648, 0.5426, 0.6567], ["O", 0.3713, 0.7133, 0.7063], ["O", 0.516, 0.1653, 0.6593], ["Zn", 0.0819, 0.582, 0.8346], ["Zn", 0.6556, 0.1589, 0.9478], ["O", 0.3365, 0.8482, 0.6548], ["O", 0.7125, 0.6519, 0.773], ["Zn", 0.195, 0.1684, 0.6324], ["O", 0.0126, 0.0075, 0.6088], ["O", 0.8057, 0.2571, 0.7142], ["O", 0.4732, 0.5572, 0.7352], ["O", 0.6839, 0.3359, 0.6092], ["O", 0.9888, 0.5056, 0.9656], ["O", 0.8983, 0.977, 0.8633], ["Zn", 0.7361, 0.0908, 0.8317], ["Ge", 0.8601, 0.4427, 0.7249], ["O", 0.9548, 0.0971, 0.6606], ["Zn", 0.2467, 0.2065, 0.8831], ["Zn", 0.6768, 0.1545, 0.6771], ["Ge", 0.4116, 0.4829, 0.8998], ["O", 0.8097, 0.6749, 0.6092], ["O", 0.3538, 0.1706, 0.609], ["Zn", 0.6953, 0.7753, 0.8714], ["Zn", 0.0243, 0.8437, 0.6369], ["Ge", 0.9195, 0.1157, 0.8898], ["O", 0.8526, 0.3138, 0.6582], ["Ge", 0.8353, 0.3344, 0.6232], ["O", 0.0707, 0.1095, 0.915], ["O", 0.9898, 0.4878, 0.6089], ["O", 0.8063, 0.8273, 0.6515], ["O", 0.9683, 0.2249, 0.7609], ["O", 0.0131, 0.8675, 0.8225]]}, "definitions": "The barrier for holes is the channel's valence edge less the insulator's, and that for electrons is the insulator's conduction edge less the channel's. By our own rule, the glass's valence edge passes over one filled level for every 20 anions, which in oxides usually puts it 0.2 to 0.7 eV under the highest, and with nitrogen can put it further. Its conduction edge passes over up to as many empty levels that are spread over fewer than ten atoms.", "run_times": ["r²SCAN and HSE06 on the channel's crystal (8 atoms): 8 s on 16 vCPUs (Intel Xeon).", "melt, quench and vibrations of the glass with PET-MAD, 6 runs (125 atoms): 2,520 to 3,848 s each on 4 vCPUs (AMD EPYC).", "r²SCAN relaxation of the glass in the DFT code, 6 runs (125 atoms): 154 to 912 s each on 16 vCPUs (AMD EPYC, Intel Xeon).", "levels of the glass in the DFT code, once with HSE06 and twice with dielectric-dependent PBE0, 6 runs (125 atoms): 476 to 1,098 s each on 16 vCPUs (AMD EPYC, Intel Xeon).", "melt and quench of the insulator on the channel with PET-MAD, 10 runs (295 atoms): 1,031 to 1,804 s each on 16 vCPUs (AMD EPYC, Intel Xeon).", "r²SCAN relaxation of the stack in the DFT code, 10 runs (391 atoms): 221 to 898 s each on 16 vCPUs (AMD EPYC, Intel Xeon)."]}